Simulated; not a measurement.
{"material": "amorphous Si₀.₈Be₀.₂O₁.₈ on 4H-SiC", "family": "amorphous insulators on GaN and silicon carbide", "design": {"channel": "4H-SiC", "host": "Si", "guest": "Be", "share": 0.2, "nitrogen": 0}, "what": "one periodic stack of amorphous Si₀.₈Be₀.₂O₁.₈ and 4H-SiC(0001), with two interfaces", "formula": "Be8C120H24O84Si152", "method": "Quenched from the melt with the learned potential PET-MAD, and partly relaxed in r²SCAN with the channel's inner planes held. The barriers use this stack's line-up, HSE06 edges for the channel, and dielectric-dependent PBE0 edges for the vibrating glass. The channel is two mirrored halves, whose backs are capped with hydrogen and face each other across a gap.", "check_against_measurements": {"summary": "Barriers for holes were compared with 18 photoemission values from three groups, mostly of simple oxides on GaN. A change of insulator within one group's values was 0.63 eV off, against 1.03 eV for predicting no change, but among the metal oxides alone it was hardly better than predicting no change. Barriers for electrons failed the same check (1.6 eV off, no better than no change), and oxynitrides, the interface's own dipole and the other properties are unchecked.", "properties": {"barrier for holes": {"bar": "missed, with an error in a change of 0.63 eV, where 0.5 was allowed and predicting no change gives 1.03", "least_change_taken_as_resolved": "0.65 eV"}}, "failed": {"barrier for electrons": "an error in a change of 1.63 eV, against a bar of 0.50 and 1.60 for predicting no change"}}, "known_limit": "Against 12 measured cases on GaN and SiC, ten of this method's conduction edges were within about 0.8 eV, as often high as low. MgO's was about 3 eV too low, and that of an oxide of Al and Ti 1.5 eV too high. So a change in the barrier for electrons between insulators was no better than predicting none.", "caveats": ["By our own rule, a cell is partly crystallised if its cations' strongest Bragg peak is over half a perfect crystal's. Glassy ones have 0.15 to 0.4 of it, and some lie between.", "The hybrid's gaps of these glasses can miss those of real films by about 2 eV either way. Silica's is 9.9 eV against a measured 8.9 (Afanas'ev and Stesmans, 2000), and MgO's barriers on GaN are 2.3 eV for holes and 0.1 for electrons, against a measured 1.2 and 2.8 (Supardan and colleagues, 2019)."], "against_photoemission": "This very pair wasn't compared. In the check's SiO₂ on 4H-SiC, the insulator's conduction edge over the channel's valence edge is 0.13 eV above one group's measured value, and the barrier for holes is 0.88 eV above one group's measured value. This design may miss by another amount.", "quench_ps": 13.8, "partly_crystallised": false, "strongest_bragg_peak_of_the_cations": 0.211, "barriers_ev": {"electrons": 3.015, "holes": 3.14}, "r2scan_gap_at_one_k_point_ev": 2.386, "largest_force_left_ev_angstrom": 0.077, "structure_from_learned_potential": {"lattice_angstrom": [[9.228, 5.328, 0.0], [-9.228, 5.328, 0.0], [0.0, 0.0, 46.761]], "sites_fractional": [["Si", 0.9944, 0.5037, 0.5877], ["Si", 0.1674, 0.838, 0.5875], ["Si", 0.9962, 0.0017, 0.5861], ["Si", 0.1713, 0.3395, 0.5861], ["Si", 0.3353, 0.6696, 0.5851], ["Si", 0.3397, 0.1707, 0.585], ["Si", 0.5023, 0.5039, 0.585], ["Si", 0.6641, 0.8342, 0.5836], ["Si", 0.5006, 0.9985, 0.5858], ["Si", 0.6687, 0.3405, 0.5859], ["Si", 0.833, 0.6702, 0.584], ["Si", 0.8346, 0.1661, 0.587], ["C", 0.1648, 0.6684, 0.5745], ["C", 0.3344, 0.0011, 0.5732], ["C", 0.1681, 0.1686, 0.5737], ["C", 0.3348, 0.5035, 0.572], ["C", 0.4987, 0.835, 0.5705], ["C", 0.5025, 0.3366, 0.5716], ["C", 0.6671, 0.6695, 0.5716], ["C", 0.8324, 0.0018, 0.5718], ["C", 0.6679, 0.1698, 0.5745], ["C", 0.8335, 0.5027, 0.5713], ["C", 0.0021, 0.8379, 0.573], ["C", 0.0003, 0.3371, 0.5745], ["Si", 0.1658, 0.6668, 0.5329], ["Si", 0.3333, 0.9997, 0.5323], ["Si", 0.1668, 0.1671, 0.5325], ["Si", 0.3335, 0.5006, 0.5319], ["Si", 0.4996, 0.8335, 0.5313], ["Si", 0.5007, 0.3339, 0.5317], ["Si", 0.6665, 0.6668, 0.5316], ["Si", 0.8332, 0.0005, 0.5318], ["Si", 0.667, 0.1672, 0.5328], ["Si", 0.8333, 0.5, 0.5317], ["Si", 0.0007, 0.8344, 0.5323], ["Si", 0.9999, 0.3343, 0.5329], ["C", 0.1667, 0.5, 0.5189], ["C", 0.3333, 0.8333, 0.5189], ["C", 0.1667, 1.0, 0.5189], ["C", 0.3333, 0.3333, 0.5189], ["C", 0.5, 0.6667, 0.5189], ["C", 0.5, 0.1667, 0.5189], ["C", 0.6667, 0.5, 0.5189], ["C", 0.8333, 0.8333, 0.5189], ["C", 0.6667, 1.0, 0.5189], ["C", 0.8333, 0.3333, 0.5189], ["C", 0.0, 0.6667, 0.5189], ["C", 0.0, 0.1667, 0.5189], ["Si", 0.1667, 0.5, 0.4784], ["Si", 0.3333, 0.8333, 0.4784], ["Si", 0.1667, 1.0, 0.4784], ["Si", 0.3333, 0.3333, 0.4784], ["Si", 0.5, 0.6667, 0.4784], ["Si", 0.5, 0.1667, 0.4784], ["Si", 0.6667, 0.5, 0.4784], ["Si", 0.8333, 0.8333, 0.4784], ["Si", 0.6667, 1.0, 0.4784], ["Si", 0.8333, 0.3333, 0.4784], ["Si", 0.0, 0.6667, 0.4784], ["Si", 0.0, 0.1667, 0.4784], ["C", 0.1667, 0.6667, 0.4649], ["C", 0.3333, 0.0, 0.4649], ["C", 0.1667, 0.1667, 0.4649], ["C", 0.3333, 0.5, 0.4649], ["C", 0.5, 0.8333, 0.4649], ["C", 0.5, 0.3333, 0.4649], ["C", 0.6667, 0.6667, 0.4649], ["C", 0.8333, 0.0, 0.4649], ["C", 0.6667, 0.1667, 0.4649], ["C", 0.8333, 0.5, 0.4649], ["C", 0.0, 0.8333, 0.4649], ["C", 0.0, 0.3333, 0.4649], ["Si", 0.1667, 0.6667, 0.4245], ["Si", 0.3333, 0.0, 0.4245], ["Si", 0.1667, 0.1667, 0.4245], ["Si", 0.3333, 0.5, 0.4245], ["Si", 0.5, 0.8333, 0.4245], ["Si", 0.5, 0.3333, 0.4245], ["Si", 0.6667, 0.6667, 0.4245], ["Si", 0.8333, 0.0, 0.4245], ["Si", 0.6667, 0.1667, 0.4245], ["Si", 0.8333, 0.5, 0.4245], ["Si", 0.0, 0.8333, 0.4245], ["Si", 0.0, 0.3333, 0.4245], ["C", 1.0, 0.5, 0.4112], ["C", 0.1667, 0.8333, 0.4112], ["C", 0.0, 0.0, 0.4112], ["C", 0.1667, 0.3333, 0.4112], ["C", 0.3333, 0.6667, 0.4112], ["C", 0.3333, 0.1667, 0.4112], ["C", 0.5, 0.5, 0.4112], ["C", 0.6667, 0.8333, 0.4112], ["C", 0.5, 1.0, 0.4112], ["C", 0.6667, 0.3333, 0.4112], ["C", 0.8333, 0.6667, 0.4112], ["C", 0.8333, 0.1667, 0.4112], ["Si", 1.0, 0.5, 0.3707], ["Si", 0.1667, 0.8333, 0.3707], ["Si", 0.0, 0.0, 0.3707], ["Si", 0.1667, 0.3333, 0.3707], ["Si", 0.3333, 0.6667, 0.3707], ["Si", 0.3333, 0.1667, 0.3707], ["Si", 0.5, 0.5, 0.3707], ["Si", 0.6667, 0.8333, 0.3707], ["Si", 0.5, 1.0, 0.3707], ["Si", 0.6667, 0.3333, 0.3707], ["Si", 0.8333, 0.6667, 0.3707], ["Si", 0.8333, 0.1667, 0.3707], ["C", 0.1667, 0.6667, 0.3572], ["C", 0.3333, 0.0, 0.3572], ["C", 0.1667, 0.1667, 0.3572], ["C", 0.3333, 0.5, 0.3572], ["C", 0.5, 0.8333, 0.3572], ["C", 0.5, 0.3333, 0.3572], ["C", 0.6667, 0.6667, 0.3572], ["C", 0.8333, 0.0, 0.3572], ["C", 0.6667, 0.1667, 0.3572], ["C", 0.8333, 0.5, 0.3572], ["C", 0.0, 0.8333, 0.3572], ["C", 0.0, 0.3333, 0.3572], ["H", 0.1667, 0.6667, 0.3343], ["H", 0.3333, 0.0, 0.3343], ["H", 0.1667, 0.1667, 0.3343], ["H", 0.3333, 0.5, 0.3343], ["H", 0.5, 0.8333, 0.3343], ["H", 0.5, 0.3333, 0.3343], ["H", 0.6667, 0.6667, 0.3343], ["H", 0.8333, 0.0, 0.3343], ["H", 0.6667, 0.1667, 0.3343], ["H", 0.8333, 0.5, 0.3343], ["H", 0.0, 0.8333, 0.3343], ["H", 0.0, 0.3333, 0.3343], ["Si", 0.0101, 0.4994, 0.9979], ["Si", 0.1666, 0.8314, 0.9971], ["Si", 0.9946, 0.0071, 0.9963], ["Si", 0.1699, 0.3346, 0.0022], ["Si", 0.3356, 0.6678, 0.0015], ["Si", 0.3332, 0.1676, 0.0011], ["Si", 0.4988, 0.4999, 0.0022], ["Si", 0.6639, 0.829, 0.9999], ["Si", 0.4998, 0.0055, 0.9997], ["Si", 0.6672, 0.3359, 0.0009], ["Si", 0.8273, 0.6659, 0.9979], ["Si", 0.8298, 0.1664, 0.0008], ["C", 0.1672, 0.6683, 0.0131], ["C", 0.3299, 0.9977, 0.0131], ["C", 0.1641, 0.1643, 0.0126], ["C", 0.3342, 0.5015, 0.0155], ["C", 0.5012, 0.8377, 0.0124], ["C", 0.4998, 0.3338, 0.0147], ["C", 0.6666, 0.6664, 0.0148], ["C", 0.8301, 0.9986, 0.0129], ["C", 0.666, 0.1688, 0.0141], ["C", 0.8394, 0.5031, 0.0107], ["C", 0.9985, 0.8366, 0.0091], ["C", 0.9996, 0.332, 0.0137], ["Si", 0.1663, 0.6671, 0.0535], ["Si", 0.3323, 0.9988, 0.0536], ["Si", 0.1656, 0.1654, 0.0536], ["Si", 0.3335, 0.5003, 0.0549], ["Si", 0.5004, 0.8345, 0.0536], ["Si", 0.5, 0.3333, 0.0545], ["Si", 0.6671, 0.6668, 0.0543], ["Si", 0.8331, 0.9994, 0.0535], ["Si", 0.6664, 0.1668, 0.0541], ["Si", 0.835, 0.501, 0.0529], ["Si", 0.9998, 0.8344, 0.0522], ["Si", 0.9997, 0.3336, 0.0539], ["C", 0.1667, 0.5, 0.0672], ["C", 0.3333, 0.8333, 0.0672], ["C", 0.1667, 1.0, 0.0672], ["C", 0.3333, 0.3333, 0.0672], ["C", 0.5, 0.6667, 0.0672], ["C", 0.5, 0.1667, 0.0672], ["C", 0.6667, 0.5, 0.0672], ["C", 0.8333, 0.8333, 0.0672], ["C", 0.6667, 1.0, 0.0672], ["C", 0.8333, 0.3333, 0.0672], ["C", 0.0, 0.6667, 0.0672], ["C", 0.0, 0.1667, 0.0672], ["Si", 0.1667, 0.5, 0.1077], ["Si", 0.3333, 0.8333, 0.1077], ["Si", 0.1667, 1.0, 0.1077], ["Si", 0.3333, 0.3333, 0.1077], ["Si", 0.5, 0.6667, 0.1077], ["Si", 0.5, 0.1667, 0.1077], ["Si", 0.6667, 0.5, 0.1077], ["Si", 0.8333, 0.8333, 0.1077], ["Si", 0.6667, 1.0, 0.1077], ["Si", 0.8333, 0.3333, 0.1077], ["Si", 0.0, 0.6667, 0.1077], ["Si", 0.0, 0.1667, 0.1077], ["C", 0.1667, 0.6667, 0.1212], ["C", 0.3333, 0.0, 0.1212], ["C", 0.1667, 0.1667, 0.1212], ["C", 0.3333, 0.5, 0.1212], ["C", 0.5, 0.8333, 0.1212], ["C", 0.5, 0.3333, 0.1212], ["C", 0.6667, 0.6667, 0.1212], ["C", 0.8333, 0.0, 0.1212], ["C", 0.6667, 0.1667, 0.1212], ["C", 0.8333, 0.5, 0.1212], ["C", 0.0, 0.8333, 0.1212], ["C", 0.0, 0.3333, 0.1212], ["Si", 0.1667, 0.6667, 0.1615], ["Si", 0.3333, 0.0, 0.1615], ["Si", 0.1667, 0.1667, 0.1615], ["Si", 0.3333, 0.5, 0.1615], ["Si", 0.5, 0.8333, 0.1615], ["Si", 0.5, 0.3333, 0.1615], ["Si", 0.6667, 0.6667, 0.1615], ["Si", 0.8333, 0.0, 0.1615], ["Si", 0.6667, 0.1667, 0.1615], ["Si", 0.8333, 0.5, 0.1615], ["Si", 0.0, 0.8333, 0.1615], ["Si", 0.0, 0.3333, 0.1615], ["C", 1.0, 0.5, 0.1749], ["C", 0.1667, 0.8333, 0.1749], ["C", 0.0, 0.0, 0.1749], ["C", 0.1667, 0.3333, 0.1749], ["C", 0.3333, 0.6667, 0.1749], ["C", 0.3333, 0.1667, 0.1749], ["C", 0.5, 0.5, 0.1749], ["C", 0.6667, 0.8333, 0.1749], ["C", 0.5, 1.0, 0.1749], ["C", 0.6667, 0.3333, 0.1749], ["C", 0.8333, 0.6667, 0.1749], ["C", 0.8333, 0.1667, 0.1749], ["Si", 1.0, 0.5, 0.2154], ["Si", 0.1667, 0.8333, 0.2154], ["Si", 0.0, 0.0, 0.2154], ["Si", 0.1667, 0.3333, 0.2154], ["Si", 0.3333, 0.6667, 0.2154], ["Si", 0.3333, 0.1667, 0.2154], ["Si", 0.5, 0.5, 0.2154], ["Si", 0.6667, 0.8333, 0.2154], ["Si", 0.5, 1.0, 0.2154], ["Si", 0.6667, 0.3333, 0.2154], ["Si", 0.8333, 0.6667, 0.2154], ["Si", 0.8333, 0.1667, 0.2154], ["C", 0.1667, 0.6667, 0.2289], ["C", 0.3333, 0.0, 0.2289], ["C", 0.1667, 0.1667, 0.2289], ["C", 0.3333, 0.5, 0.2289], ["C", 0.5, 0.8333, 0.2289], ["C", 0.5, 0.3333, 0.2289], ["C", 0.6667, 0.6667, 0.2289], ["C", 0.8333, 0.0, 0.2289], ["C", 0.6667, 0.1667, 0.2289], ["C", 0.8333, 0.5, 0.2289], ["C", 0.0, 0.8333, 0.2289], ["C", 0.0, 0.3333, 0.2289], ["H", 0.1667, 0.6667, 0.2518], ["H", 0.3333, 0.0, 0.2518], ["H", 0.1667, 0.1667, 0.2518], ["H", 0.3333, 0.5, 0.2518], ["H", 0.5, 0.8333, 0.2518], ["H", 0.5, 0.3333, 0.2518], ["H", 0.6667, 0.6667, 0.2518], ["H", 0.8333, 0.0, 0.2518], ["H", 0.6667, 0.1667, 0.2518], ["H", 0.8333, 0.5, 0.2518], ["H", 0.0, 0.8333, 0.2518], ["H", 0.0, 0.3333, 0.2518], ["O", 0.5007, 0.2011, 0.9201], ["Si", 0.5318, 0.7476, 0.8565], ["O", 0.8978, 0.7447, 0.7116], ["O", 0.118, 0.5908, 0.7138], ["Be", 0.4092, 0.6136, 0.7405], ["Si", 0.4998, 0.1639, 0.7508], ["O", 0.1088, 0.6548, 0.8149], ["O", 0.5478, 0.0406, 0.7531], ["O", 0.0467, 0.8801, 0.6693], ["O", 0.8, 0.5476, 0.6676], ["O", 0.0471, 0.8373, 0.8223], ["Si", 0.7136, 0.572, 0.7997], ["O", 0.5158, 0.8254, 0.6667], ["Si", 0.1813, 0.8281, 0.8046], ["Be", 0.3288, 0.0242, 0.705], ["O", 0.6888, 0.7075, 0.8013], ["O", 0.6839, 0.3696, 0.6213], ["O", 0.5426, 0.0053, 0.8993], ["O", 0.3893, 0.1637, 0.7756], ["O", 0.3542, 0.1753, 0.9664], ["Si", 0.9067, 0.584, 0.8961], ["O", 0.2038, 0.684, 0.9126], ["O", 0.8197, 0.1901, 0.8801], ["O", 0.331, 0.6491, 0.9669], ["O", 0.0404, 0.1885, 0.6616], ["Si", 0.656, 0.8485, 0.6857], ["O", 0.996, 0.2506, 0.9226], ["Si", 0.1582, 0.7936, 0.9271], ["Be", 0.426, 0.3517, 0.6328], ["Be", 0.3147, 0.5004, 0.7019], ["Si", 0.7587, 0.6214, 0.6944], ["O", 0.9757, 0.0012, 0.6209], ["O", 0.2191, 0.7463, 0.6695], ["O", 0.7904, 0.6569, 0.9633], ["O", 0.6442, 0.8309, 0.6183], ["O", 0.8212, 0.1595, 0.966], ["O", 0.3769, 0.6714, 0.8738], ["Si", 0.1834, 0.8664, 0.657], ["Si", 0.0328, 0.4433, 0.7319], ["Si", 0.9544, 0.3272, 0.8966], ["O", 0.989, 0.7212, 0.918], ["O", 0.9787, 0.0357, 0.9612], ["O", 0.8418, 0.1508, 0.6219], ["Si", 0.6644, 0.9893, 0.7482], ["Si", 0.5965, 0.5459, 0.8882], ["Be", 0.4117, 0.2665, 0.8619], ["O", 0.3344, 0.4443, 0.7319], ["O", 0.1099, 0.1904, 0.7484], ["O", 0.5066, 0.5109, 0.9673], ["O", 0.2683, 0.947, 0.9121], ["O", 0.4523, 0.6556, 0.7698], ["O", 0.9538, 0.0168, 0.7086], ["O", 0.1883, 0.3533, 0.6207], ["O", 0.1637, 0.9676, 0.7204], ["Si", 0.9054, 0.0711, 0.6428], ["Si", 0.5022, 0.8283, 0.6327], ["O", 0.3167, 0.8707, 0.7183], ["O", 0.3172, 0.0234, 0.6687], ["Si", 0.7007, 0.0266, 0.8915], ["O", 0.4988, 0.7594, 0.8232], ["O", 0.1708, 0.8199, 0.9618], ["O", 0.8163, 0.5674, 0.8244], ["O", 0.4598, 0.3913, 0.8812], ["Si", 0.9846, 0.6689, 0.8333], ["Si", 0.6405, 0.6511, 0.9517], ["O", 0.5008, 0.0362, 0.9649], ["Si", 0.4269, 0.0599, 0.8997], ["Si", 0.1949, 0.3284, 0.6549], ["Si", 0.2665, 0.7213, 0.7017], ["Si", 0.4004, 0.2869, 0.7978], ["O", 0.1798, 0.8383, 0.7708], ["O", 0.3701, 0.1906, 0.6198], ["O", 0.6636, 0.6979, 0.6854], ["O", 0.0112, 0.3056, 0.7122], ["O", 0.6476, 0.3229, 0.9662], ["O", 0.6652, 0.9084, 0.7768], ["Si", 0.7531, 0.4638, 0.7454], ["Si", 0.571, 0.7548, 0.793], ["O", 0.9975, 0.6403, 0.8665], ["O", 0.2955, 0.348, 0.7871], ["O", 0.1856, 0.3507, 0.9677], ["O", 0.6546, 0.8014, 0.965], ["O", 0.3302, 0.9427, 0.8195], ["O", 0.8877, 0.4431, 0.7382], ["Si", 0.0164, 0.9081, 0.7029], ["O", 0.7877, 0.9665, 0.6656], ["O", 0.0528, 0.4973, 0.9634], ["O", 0.6568, 0.9081, 0.8667], ["O", 0.5599, 0.4239, 0.8018], ["O", 0.7768, 0.9967, 0.9192], ["O", 0.6427, 0.9007, 0.7175], ["O", 0.267, 0.4959, 0.9216], ["O", 0.5005, 0.495, 0.6194], ["Si", 0.5016, 0.1843, 0.9538], ["O", 0.9641, 0.5113, 0.6228], ["O", 0.4063, 0.1158, 0.8688], ["O", 0.3275, 0.29, 0.6602], ["O", 0.6057, 0.6495, 0.8618], ["O", 0.1242, 0.4392, 0.7597], ["O", 0.8304, 0.6611, 0.6187], ["Be", 0.329, 0.1496, 0.6521], ["O", 0.6805, 0.4932, 0.7173], ["Si", 0.821, 0.5207, 0.6345], ["Si", 0.2185, 0.3554, 0.7583], ["Be", 0.3529, 0.0656, 0.8372], ["O", 0.2425, 0.4663, 0.6737], ["O", 0.3545, 0.2141, 0.8295], ["Si", 0.2413, 0.5761, 0.8945], ["O", 0.7431, 0.5384, 0.8894], ["O", 0.9004, 0.4367, 0.9075], ["O", 0.1026, 0.4373, 0.8788], ["O", 0.6036, 0.63, 0.9182], ["O", 0.4992, 0.9724, 0.6207], ["O", 0.8298, 0.1188, 0.7451], ["O", 0.171, 0.8532, 0.6225], ["Be", 0.2081, 0.8795, 0.7412], ["Si", 0.9736, 0.1525, 0.7279], ["O", 0.3573, 0.6884, 0.6199], ["Si", 0.8969, 0.1067, 0.9423], ["Si", 0.2044, 0.4973, 0.9529], ["O", 0.7914, 0.5868, 0.7689], ["O", 0.6422, 0.3119, 0.7586], ["O", 0.442, 0.1595, 0.7193], ["O", 0.3811, 0.6656, 0.7102]]}, "structure_after_r2scan": {"lattice_angstrom": [[9.228, 5.328, 0.0], [-9.228, 5.328, 0.0], [0.0, 0.0, 46.761]], "sites_fractional": [["Si", 0.9951, 0.5015, 0.5876], ["Si", 0.1676, 0.8357, 0.5875], ["Si", 0.9963, 0.9993, 0.5862], ["Si", 0.1711, 0.337, 0.5864], ["Si", 0.3354, 0.6675, 0.5854], ["Si", 0.3395, 0.1681, 0.5851], ["Si", 0.5015, 0.5013, 0.5856], ["Si", 0.6645, 0.8322, 0.5838], ["Si", 0.5006, 0.9964, 0.5863], ["Si", 0.6687, 0.3381, 0.5861], ["Si", 0.8331, 0.6683, 0.5844], ["Si", 0.8348, 0.1637, 0.5875], ["C", 0.1654, 0.6668, 0.5745], ["C", 0.3346, 0.9991, 0.5733], ["C", 0.168, 0.1666, 0.5739], ["C", 0.3344, 0.5014, 0.5722], ["C", 0.4991, 0.8333, 0.5707], ["C", 0.5024, 0.3345, 0.5718], ["C", 0.667, 0.6674, 0.5719], ["C", 0.8326, 0.9999, 0.5719], ["C", 0.668, 0.1677, 0.5748], ["C", 0.8336, 0.5011, 0.5714], ["C", 0.0021, 0.8358, 0.5732], ["C", 0.0004, 0.3348, 0.5747], ["Si", 0.1659, 0.6664, 0.5329], ["Si", 0.3335, 0.9994, 0.5325], ["Si", 0.1668, 0.1666, 0.5327], ["Si", 0.3335, 0.5003, 0.5321], ["Si", 0.4996, 0.8333, 0.5315], ["Si", 0.5008, 0.3337, 0.5319], ["Si", 0.6664, 0.6664, 0.5318], ["Si", 0.8332, 0.0001, 0.532], ["Si", 0.667, 0.1668, 0.533], ["Si", 0.8333, 0.4998, 0.5318], ["Si", 0.0007, 0.834, 0.5324], ["Si", 0.9999, 0.3339, 0.5331], ["C", 0.1667, 0.5, 0.5189], ["C", 0.3333, 0.8333, 0.5189], ["C", 0.1667, 1.0, 0.5189], ["C", 0.3333, 0.3333, 0.5189], ["C", 0.5, 0.6667, 0.5189], ["C", 0.5, 0.1667, 0.5189], ["C", 0.6667, 0.5, 0.5189], ["C", 0.8333, 0.8333, 0.5189], ["C", 0.6667, 1.0, 0.5189], ["C", 0.8333, 0.3333, 0.5189], ["C", 0.0, 0.6667, 0.5189], ["C", 0.0, 0.1667, 0.5189], ["Si", 0.1667, 0.5, 0.4784], ["Si", 0.3333, 0.8333, 0.4784], ["Si", 0.1667, 1.0, 0.4784], ["Si", 0.3333, 0.3333, 0.4784], ["Si", 0.5, 0.6667, 0.4784], ["Si", 0.5, 0.1667, 0.4784], ["Si", 0.6667, 0.5, 0.4784], ["Si", 0.8333, 0.8333, 0.4784], ["Si", 0.6667, 1.0, 0.4784], ["Si", 0.8333, 0.3333, 0.4784], ["Si", 0.0, 0.6667, 0.4784], ["Si", 0.0, 0.1667, 0.4784], ["C", 0.1667, 0.6667, 0.4649], ["C", 0.3333, 0.0, 0.4649], ["C", 0.1667, 0.1667, 0.4649], ["C", 0.3333, 0.5, 0.4649], ["C", 0.5, 0.8333, 0.4649], ["C", 0.5, 0.3333, 0.4649], ["C", 0.6667, 0.6667, 0.4649], ["C", 0.8333, 0.0, 0.4649], ["C", 0.6667, 0.1667, 0.4649], ["C", 0.8333, 0.5, 0.4649], ["C", 0.0, 0.8333, 0.4649], ["C", 0.0, 0.3333, 0.4649], ["Si", 0.1667, 0.6667, 0.4245], ["Si", 0.3333, 0.0, 0.4245], ["Si", 0.1667, 0.1667, 0.4245], ["Si", 0.3333, 0.5, 0.4245], ["Si", 0.5, 0.8333, 0.4245], ["Si", 0.5, 0.3333, 0.4245], ["Si", 0.6667, 0.6667, 0.4245], ["Si", 0.8333, 0.0, 0.4245], ["Si", 0.6667, 0.1667, 0.4245], ["Si", 0.8333, 0.5, 0.4245], ["Si", 0.0, 0.8333, 0.4245], ["Si", 0.0, 0.3333, 0.4245], ["C", 1.0, 0.5, 0.4112], ["C", 0.1667, 0.8333, 0.4112], ["C", 0.0, 0.0, 0.4112], ["C", 0.1667, 0.3333, 0.4112], ["C", 0.3333, 0.6667, 0.4112], ["C", 0.3333, 0.1667, 0.4112], ["C", 0.5, 0.5, 0.4112], ["C", 0.6667, 0.8333, 0.4112], ["C", 0.5, 1.0, 0.4112], ["C", 0.6667, 0.3333, 0.4112], ["C", 0.8333, 0.6667, 0.4112], ["C", 0.8333, 0.1667, 0.4112], ["Si", 1.0, 0.5, 0.3707], ["Si", 0.1667, 0.8333, 0.3707], ["Si", 0.0, 0.0, 0.3707], ["Si", 0.1667, 0.3333, 0.3707], ["Si", 0.3333, 0.6667, 0.3707], ["Si", 0.3333, 0.1667, 0.3707], ["Si", 0.5, 0.5, 0.3707], ["Si", 0.6667, 0.8333, 0.3707], ["Si", 0.5, 1.0, 0.3707], ["Si", 0.6667, 0.3333, 0.3707], ["Si", 0.8333, 0.6667, 0.3707], ["Si", 0.8333, 0.1667, 0.3707], ["C", 0.1667, 0.6667, 0.3572], ["C", 0.3333, 0.0, 0.3572], ["C", 0.1667, 0.1667, 0.3572], ["C", 0.3333, 0.5, 0.3572], ["C", 0.5, 0.8333, 0.3572], ["C", 0.5, 0.3333, 0.3572], ["C", 0.6667, 0.6667, 0.3572], ["C", 0.8333, 0.0, 0.3572], ["C", 0.6667, 0.1667, 0.3572], ["C", 0.8333, 0.5, 0.3572], ["C", 0.0, 0.8333, 0.3572], ["C", 0.0, 0.3333, 0.3572], ["H", 0.1667, 0.6667, 0.3343], ["H", 0.3333, 0.0, 0.3343], ["H", 0.1667, 0.1667, 0.3343], ["H", 0.3333, 0.5, 0.3343], ["H", 0.5, 0.8333, 0.3343], ["H", 0.5, 0.3333, 0.3343], ["H", 0.6667, 0.6667, 0.3343], ["H", 0.8333, 0.0, 0.3343], ["H", 0.6667, 0.1667, 0.3343], ["H", 0.8333, 0.5, 0.3343], ["H", 0.0, 0.8333, 0.3343], ["H", 0.0, 0.3333, 0.3343], ["Si", 0.0087, 0.4974, 0.998], ["Si", 0.1657, 0.8293, 0.9973], ["Si", 0.9942, 0.0049, 0.9968], ["Si", 0.169, 0.3329, 0.0023], ["Si", 0.3342, 0.6656, 0.0015], ["Si", 0.3328, 0.166, 0.0012], ["Si", 0.4979, 0.498, 0.0024], ["Si", 0.6631, 0.827, 1.0], ["Si", 0.499, 0.0034, 0.9999], ["Si", 0.6661, 0.3337, 0.001], ["Si", 0.8267, 0.6641, 0.9981], ["Si", 0.8291, 0.164, 0.0009], ["C", 0.1664, 0.6667, 0.0132], ["C", 0.3289, 0.9959, 0.0132], ["C", 0.164, 0.1631, 0.0128], ["C", 0.3336, 0.4999, 0.0156], ["C", 0.5003, 0.8356, 0.0124], ["C", 0.4992, 0.3324, 0.0148], ["C", 0.666, 0.6649, 0.015], ["C", 0.8292, 0.9966, 0.0131], ["C", 0.6658, 0.1671, 0.0142], ["C", 0.8383, 0.5012, 0.0107], ["C", 0.9981, 0.8348, 0.0092], ["C", 0.9984, 0.33, 0.0138], ["Si", 0.1662, 0.6667, 0.0535], ["Si", 0.332, 0.9984, 0.0535], ["Si", 0.1656, 0.1652, 0.0536], ["Si", 0.3335, 0.5001, 0.0548], ["Si", 0.5002, 0.8341, 0.0535], ["Si", 0.4998, 0.3332, 0.0544], ["Si", 0.667, 0.6666, 0.0543], ["Si", 0.8327, 0.9988, 0.0535], ["Si", 0.6664, 0.1666, 0.0541], ["Si", 0.8349, 0.5005, 0.0528], ["Si", 0.9996, 0.834, 0.0522], ["Si", 0.9994, 0.3331, 0.0539], ["C", 0.1667, 0.5, 0.0672], ["C", 0.3333, 0.8333, 0.0672], ["C", 0.1667, 1.0, 0.0672], ["C", 0.3333, 0.3333, 0.0672], ["C", 0.5, 0.6667, 0.0672], ["C", 0.5, 0.1667, 0.0672], ["C", 0.6667, 0.5, 0.0672], ["C", 0.8333, 0.8333, 0.0672], ["C", 0.6667, 1.0, 0.0672], ["C", 0.8333, 0.3333, 0.0672], ["C", 0.0, 0.6667, 0.0672], ["C", 0.0, 0.1667, 0.0672], ["Si", 0.1667, 0.5, 0.1077], ["Si", 0.3333, 0.8333, 0.1077], ["Si", 0.1667, 1.0, 0.1077], ["Si", 0.3333, 0.3333, 0.1077], ["Si", 0.5, 0.6667, 0.1077], ["Si", 0.5, 0.1667, 0.1077], ["Si", 0.6667, 0.5, 0.1077], ["Si", 0.8333, 0.8333, 0.1077], ["Si", 0.6667, 1.0, 0.1077], ["Si", 0.8333, 0.3333, 0.1077], ["Si", 0.0, 0.6667, 0.1077], ["Si", 0.0, 0.1667, 0.1077], ["C", 0.1667, 0.6667, 0.1212], ["C", 0.3333, 0.0, 0.1212], ["C", 0.1667, 0.1667, 0.1212], ["C", 0.3333, 0.5, 0.1212], ["C", 0.5, 0.8333, 0.1212], ["C", 0.5, 0.3333, 0.1212], ["C", 0.6667, 0.6667, 0.1212], ["C", 0.8333, 0.0, 0.1212], ["C", 0.6667, 0.1667, 0.1212], ["C", 0.8333, 0.5, 0.1212], ["C", 0.0, 0.8333, 0.1212], ["C", 0.0, 0.3333, 0.1212], ["Si", 0.1667, 0.6667, 0.1615], ["Si", 0.3333, 0.0, 0.1615], ["Si", 0.1667, 0.1667, 0.1615], ["Si", 0.3333, 0.5, 0.1615], ["Si", 0.5, 0.8333, 0.1615], ["Si", 0.5, 0.3333, 0.1615], ["Si", 0.6667, 0.6667, 0.1615], ["Si", 0.8333, 0.0, 0.1615], ["Si", 0.6667, 0.1667, 0.1615], ["Si", 0.8333, 0.5, 0.1615], ["Si", 0.0, 0.8333, 0.1615], ["Si", 0.0, 0.3333, 0.1615], ["C", 1.0, 0.5, 0.1749], ["C", 0.1667, 0.8333, 0.1749], ["C", 0.0, 0.0, 0.1749], ["C", 0.1667, 0.3333, 0.1749], ["C", 0.3333, 0.6667, 0.1749], ["C", 0.3333, 0.1667, 0.1749], ["C", 0.5, 0.5, 0.1749], ["C", 0.6667, 0.8333, 0.1749], ["C", 0.5, 1.0, 0.1749], ["C", 0.6667, 0.3333, 0.1749], ["C", 0.8333, 0.6667, 0.1749], ["C", 0.8333, 0.1667, 0.1749], ["Si", 1.0, 0.5, 0.2154], ["Si", 0.1667, 0.8333, 0.2154], ["Si", 0.0, 0.0, 0.2154], ["Si", 0.1667, 0.3333, 0.2154], ["Si", 0.3333, 0.6667, 0.2154], ["Si", 0.3333, 0.1667, 0.2154], ["Si", 0.5, 0.5, 0.2154], ["Si", 0.6667, 0.8333, 0.2154], ["Si", 0.5, 1.0, 0.2154], ["Si", 0.6667, 0.3333, 0.2154], ["Si", 0.8333, 0.6667, 0.2154], ["Si", 0.8333, 0.1667, 0.2154], ["C", 0.1667, 0.6667, 0.2289], ["C", 0.3333, 0.0, 0.2289], ["C", 0.1667, 0.1667, 0.2289], ["C", 0.3333, 0.5, 0.2289], ["C", 0.5, 0.8333, 0.2289], ["C", 0.5, 0.3333, 0.2289], ["C", 0.6667, 0.6667, 0.2289], ["C", 0.8333, 0.0, 0.2289], ["C", 0.6667, 0.1667, 0.2289], ["C", 0.8333, 0.5, 0.2289], ["C", 0.0, 0.8333, 0.2289], ["C", 0.0, 0.3333, 0.2289], ["H", 0.1667, 0.6667, 0.2518], ["H", 0.3333, 0.0, 0.2518], ["H", 0.1667, 0.1667, 0.2518], ["H", 0.3333, 0.5, 0.2518], ["H", 0.5, 0.8333, 0.2518], ["H", 0.5, 0.3333, 0.2518], ["H", 0.6667, 0.6667, 0.2518], ["H", 0.8333, 0.0, 0.2518], ["H", 0.6667, 0.1667, 0.2518], ["H", 0.8333, 0.5, 0.2518], ["H", 0.0, 0.8333, 0.2518], ["H", 0.0, 0.3333, 0.2518], ["O", 0.5001, 0.1945, 0.9201], ["Si", 0.5302, 0.7391, 0.8566], ["O", 0.8973, 0.7352, 0.7124], ["O", 0.1248, 0.5837, 0.7138], ["Be", 0.4152, 0.6022, 0.7407], ["Si", 0.5057, 0.1528, 0.7508], ["O", 0.1153, 0.641, 0.8159], ["O", 0.553, 0.0291, 0.7531], ["O", 0.0488, 0.8677, 0.67], ["O", 0.8066, 0.5418, 0.6678], ["O", 0.0481, 0.8205, 0.8207], ["Si", 0.717, 0.5605, 0.7995], ["O", 0.5178, 0.8187, 0.667], ["Si", 0.1868, 0.8129, 0.8048], ["Be", 0.3318, 0.0134, 0.7051], ["O", 0.6933, 0.6963, 0.8028], ["O", 0.684, 0.3667, 0.6215], ["O", 0.5414, 0.9962, 0.9005], ["O", 0.3971, 0.152, 0.776], ["O", 0.3536, 0.1722, 0.9665], ["Si", 0.9065, 0.5774, 0.896], ["O", 0.2028, 0.6785, 0.9127], ["O", 0.8166, 0.1827, 0.8805], ["O", 0.3284, 0.6454, 0.9669], ["O", 0.04, 0.1825, 0.662], ["Si", 0.6584, 0.8389, 0.6855], ["O", 0.9947, 0.245, 0.9228], ["Si", 0.1564, 0.7873, 0.9275], ["Be", 0.4272, 0.3461, 0.6331], ["Be", 0.3219, 0.4914, 0.7018], ["Si", 0.7614, 0.6124, 0.6944], ["O", 0.9761, 0.9961, 0.6211], ["O", 0.2239, 0.7385, 0.6692], ["O", 0.7897, 0.654, 0.9635], ["O", 0.6451, 0.8285, 0.6186], ["O", 0.8199, 0.1543, 0.966], ["O", 0.3749, 0.6645, 0.8738], ["Si", 0.1865, 0.8582, 0.657], ["Si", 0.0392, 0.4362, 0.7318], ["Si", 0.9526, 0.3201, 0.8967], ["O", 0.9875, 0.7143, 0.9181], ["O", 0.9783, 0.0322, 0.9617], ["O", 0.842, 0.1465, 0.6225], ["Si", 0.6692, 0.9773, 0.7482], ["Si", 0.5955, 0.5371, 0.8884], ["Be", 0.4136, 0.2563, 0.8619], ["O", 0.341, 0.4328, 0.7316], ["O", 0.1138, 0.1808, 0.7482], ["O", 0.5062, 0.5087, 0.9676], ["O", 0.2674, 0.9412, 0.9127], ["O", 0.4603, 0.64, 0.7701], ["O", 0.9611, 0.0089, 0.7084], ["O", 0.1876, 0.3475, 0.621], ["O", 0.1658, 0.9516, 0.7212], ["Si", 0.9057, 0.0656, 0.6429], ["Si", 0.5029, 0.8246, 0.6329], ["O", 0.3249, 0.8621, 0.7177], ["O", 0.3185, 0.0162, 0.6689], ["Si", 0.6994, 0.0186, 0.892], ["O", 0.5011, 0.7497, 0.823], ["O", 0.168, 0.8146, 0.9621], ["O", 0.8199, 0.5503, 0.8236], ["O", 0.4604, 0.3814, 0.8812], ["Si", 0.9872, 0.6545, 0.8328], ["Si", 0.6401, 0.6475, 0.9518], ["O", 0.4993, 0.0329, 0.9652], ["Si", 0.4265, 0.0517, 0.9002], ["Si", 0.1947, 0.3214, 0.655], ["Si", 0.2734, 0.7123, 0.7012], ["Si", 0.4048, 0.2753, 0.7976], ["O", 0.1929, 0.8202, 0.7708], ["O", 0.3709, 0.1854, 0.6201], ["O", 0.6646, 0.6872, 0.6854], ["O", 0.0125, 0.2964, 0.7124], ["O", 0.6452, 0.3189, 0.9662], ["O", 0.6689, 0.8957, 0.7769], ["Si", 0.7572, 0.4539, 0.7451], ["Si", 0.5762, 0.7428, 0.7934], ["O", 0.9979, 0.6333, 0.8665], ["O", 0.2986, 0.3342, 0.7868], ["O", 0.1842, 0.3486, 0.9679], ["O", 0.6532, 0.7972, 0.9651], ["O", 0.3314, 0.9292, 0.8207], ["O", 0.897, 0.4405, 0.739], ["Si", 0.0197, 0.8968, 0.7035], ["O", 0.7906, 0.9588, 0.666], ["O", 0.0512, 0.4945, 0.9636], ["O", 0.6536, 0.8996, 0.8671], ["O", 0.5631, 0.4132, 0.8015], ["O", 0.7767, 0.99, 0.9195], ["O", 0.6475, 0.8883, 0.7177], ["O", 0.2643, 0.4904, 0.9216], ["O", 0.4984, 0.4899, 0.6199], ["Si", 0.5001, 0.1801, 0.9539], ["O", 0.9653, 0.5075, 0.6228], ["O", 0.407, 0.1059, 0.8691], ["O", 0.3265, 0.2816, 0.6606], ["O", 0.6031, 0.6408, 0.8623], ["O", 0.1327, 0.4318, 0.7593], ["O", 0.8309, 0.6573, 0.6192], ["Be", 0.3301, 0.1422, 0.6521], ["O", 0.6834, 0.4814, 0.7169], ["Si", 0.823, 0.5166, 0.6344], ["Si", 0.2243, 0.345, 0.758], ["Be", 0.3566, 0.0556, 0.8374], ["O", 0.244, 0.4586, 0.6743], ["O", 0.3592, 0.2037, 0.8294], ["Si", 0.2388, 0.5697, 0.8945], ["O", 0.7428, 0.5311, 0.8893], ["O", 0.9004, 0.4309, 0.908], ["O", 0.1004, 0.4305, 0.8788], ["O", 0.6034, 0.6224, 0.9183], ["O", 0.4988, 0.9686, 0.6213], ["O", 0.8345, 0.1069, 0.7453], ["O", 0.1725, 0.8488, 0.6227], ["Be", 0.2152, 0.8647, 0.7413], ["Si", 0.9776, 0.1433, 0.7277], ["O", 0.3583, 0.6847, 0.6202], ["Si", 0.8962, 0.1013, 0.9426], ["Si", 0.2019, 0.494, 0.9529], ["O", 0.7905, 0.5768, 0.7684], ["O", 0.6494, 0.3006, 0.7582], ["O", 0.444, 0.1482, 0.7197], ["O", 0.3864, 0.6552, 0.7106]]}, "definitions": "The barrier for holes is the channel's valence edge less the insulator's, and that for electrons is the insulator's conduction edge less the channel's. By our own rule, the glass's valence edge passes over one filled level for every 20 anions, which in oxides usually puts it 0.2 to 0.7 eV under the highest, and with nitrogen can put it further. Its conduction edge passes over up to as many empty levels that are spread over fewer than ten atoms.", "run_times": ["r²SCAN and HSE06 on the channel's crystal (8 atoms): 8 s on 16 vCPUs (Intel Xeon).", "melt, quench and vibrations of the glass with PET-MAD, 6 runs (126 atoms): 2,245 to 2,468 s each on 4 vCPUs (AMD EPYC).", "r²SCAN relaxation of the glass in the DFT code, 6 runs (126 atoms): 110 to 371 s each on 16 vCPUs (AMD EPYC).", "levels of the glass in the DFT code, once with HSE06 and twice with dielectric-dependent PBE0, 6 runs (126 atoms): 200 to 376 s each on 16 vCPUs (AMD EPYC, Intel Xeon).", "melt and quench of the insulator on the channel with PET-MAD, 10 runs (292 atoms): 697 to 2,661 s each on 16 vCPUs (AMD EPYC, Intel Xeon).", "r²SCAN relaxation of the stack in the DFT code, 10 runs (388 atoms): 176 to 300 s each on 16 vCPUs (AMD EPYC, Intel Xeon)."]}